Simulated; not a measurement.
{"material": "amorphous Si₅₉Sr₃₃Ca₈ oxynitride with 49% N", "nominal_atomic_percent": {"Ca": 3.51, "N": 27.48, "O": 28.6, "Si": 25.91, "Sr": 14.49}, "how_its_cells_were_made": "The learned potential PET-MAD-S 1.6 cooled 6 melts of about 102 atoms (starting temperature 3500 to 4200 K) at 77 to 92 K/ps, with its pressure corrected to DFT's, to 45% of their starting temperature, and then to 300 K in a few ps. VASP, in r²SCAN+rVV10 without spin, then relaxed each glass's atoms and volume at 0 K. Springs kept the hot anions from pairing. So fast a quench leaves more disorder than a real glass has, and the composition may really crystallise or unmix.", "cell": "Number 1 of 6. One cell's values scatter about the glass's.", "atoms_in_the_cell": {"Ca": 4, "N": 28, "O": 29, "Si": 26, "Sr": 15}, "structure": {"method": "A learned potential's quench, last relaxed in r²SCAN+rVV10 by our DFT code.", "cubic_cell_side_angstrom": 11.229, "positions_angstrom": {"Ca": [[5.07, 9.21, 0.07], [2.25, 0.13, 0.22], [7.78, 2.06, 4.41], [10.4, 7.26, 6.48]], "N": [[3.08, 9.3, 7.45], [0.21, 2.24, 7.67], [2.1, 5.03, 1.0], [2.7, 1.85, 8.69], [9.09, 10.59, 9.01], [3.0, 5.71, 3.79], [6.19, 10.24, 1.99], [5.38, 4.4, 4.55], [1.83, 7.0, 8.88], [9.24, 4.63, 8.47], [6.78, 5.28, 9.78], [9.04, 6.74, 10.48], [6.85, 2.51, 10.1], [0.33, 0.11, 2.95], [3.78, 6.04, 6.76], [5.47, 1.2, 3.83], [3.11, 7.69, 1.67], [7.43, 0.22, 11.08], [4.34, 3.81, 9.8], [10.13, 0.06, 6.53], [5.64, 8.63, 6.24], [0.51, 6.49, 2.62], [8.46, 8.93, 6.65], [8.32, 9.18, 0.18], [9.99, 7.9, 4.25], [0.94, 2.89, 2.56], [4.52, 0.89, 10.47], [8.86, 7.16, 2.11]], "O": [[10.0, 5.08, 5.86], [6.96, 10.89, 5.44], [3.32, 8.13, 4.92], [2.47, 2.9, 6.13], [4.24, 8.03, 9.59], [9.09, 2.63, 6.4], [2.5, 2.47, 0.21], [9.57, 2.11, 2.98], [3.54, 3.32, 2.63], [4.12, 10.6, 5.33], [7.47, 8.83, 4.11], [2.07, 9.62, 9.89], [9.13, 4.14, 11.12], [0.03, 1.95, 4.93], [7.42, 4.52, 6.24], [11.0, 9.0, 1.82], [7.91, 4.12, 3.56], [5.87, 1.68, 1.36], [9.05, 10.82, 2.08], [3.67, 0.0, 2.13], [7.34, 6.45, 4.42], [6.49, 7.34, 0.66], [5.11, 5.32, 2.04], [11.13, 11.08, 0.2], [6.46, 9.59, 9.38], [1.46, 6.46, 6.07], [10.86, 9.04, 7.79], [1.73, 4.5, 8.02], [5.39, 1.38, 6.53]], "Si": [[6.97, 4.87, 4.66], [2.28, 6.02, 7.58], [7.85, 10.15, 10.0], [5.28, 0.41, 2.35], [2.15, 6.36, 2.13], [1.78, 2.82, 7.63], [10.67, 10.66, 1.67], [9.52, 10.0, 7.5], [3.02, 6.53, 5.32], [5.99, 3.85, 9.74], [8.53, 5.2, 9.91], [9.0, 4.28, 6.84], [5.48, 0.4, 5.27], [3.57, 2.3, 10.06], [4.32, 4.66, 3.28], [8.12, 7.5, 0.49], [8.41, 7.51, 3.77], [11.11, 1.74, 3.24], [6.1, 1.29, 10.98], [4.05, 9.08, 6.11], [10.49, 1.68, 6.42], [7.69, 10.42, 1.22], [7.1, 9.24, 5.73], [2.21, 3.46, 1.56], [10.53, 7.61, 2.65], [2.79, 8.45, 8.94]], "Sr": [[0.82, 4.4, 4.86], [6.33, 7.39, 8.29], [4.17, 6.07, 11.07], [4.74, 3.69, 6.83], [4.82, 11.08, 8.28], [9.26, 1.91, 9.63], [2.16, 9.38, 3.09], [10.8, 8.81, 10.22], [6.9, 3.93, 1.35], [2.85, 1.52, 4.13], [0.45, 5.14, 10.04], [9.54, 10.33, 4.44], [5.37, 7.66, 2.96], [1.19, 10.96, 7.91], [10.06, 4.49, 2.12]]}}, "density": {"method": "The volume that VASP's r²SCAN+rVV10 gave after the learned potential's quench.", "known_error": "It was 4% from the measured density (root mean square) in 45 oxide glasses and dense films.", "g_per_cm3": 3.59}, "thermal_conductivity": {"method": "Calculated by the harmonic theory of Allen and Feldman, in r²SCAN+rVV10 without spin, by our plane-wave PAW DFT code. That relaxed the cell's atoms again at its volume, to 0.003 eV/Å, and found its force constants by perturbation theory, at 500 eV and Γ. They were interpolated to 4×4×4 wavevectors, with the long-ranged forces of the Born charges. A mode's diffusivity sums its couplings to the others by the heat flux, and we gave that sum's delta function a Gaussian's standard deviation of 1.3 meV, which is four spacings of the lower half of the modes. The modes have Bose–Einstein statistics, and the structure is frozen at every temperature. Anharmonicity, the long free paths of sound waves, any electrons' heat and a film's interfaces are left out.", "known_error": "It usually reads low, and it failed its check on films. For about 55 bulk oxide glasses at room temperature, it gave a median 0.8 of the measured value, and 0.65 to 1.1 for eight in ten. About a quarter of those were measured as diffusivities, which we multiplied by our own heat capacities. For 19 oxide and nitride films the median was 0.8 too, but that range was 0.5 to 1.6, and it predicted the changes between one laboratory's films no better than assuming none. In–Zn and In–Ga–Zn oxides read 0.45 to 0.75, and no oxide of Hf or Zr could be checked. Other temperatures are nearly unchecked, and the cold values can be much lower still, as Si₃N₄'s was at 100 K.", "at_300_k_w_per_m_k": 0.789, "along_x_y_and_z_at_300_k_w_per_m_k": [0.738, 0.826, 0.802], "by_temperature_w_per_m_k": {"100 K": 0.408, "150 K": 0.556, "200 K": 0.659, "250 K": 0.734, "300 K": 0.789, "400 K": 0.862, "500 K": 0.907, "600 K": 0.935}}, "dielectric_response": {"method": "Perturbation theory in r²SCAN+rVV10 by our DFT code, on a shifted 2×2×2 mesh, with the ions' part from the harmonic modes at Γ. One soft mode can dominate that part in a cell.", "known_error": "These weren't themselves checked against measurements. In 356 oxide cells both constants were a median 2% above those of a method in VASP, whose static constant erred by about 25% against measured oxides. That one was 1.6 to 1.8 times too high for five of nine films with much La or Zr, and only 0.4 to 0.6 of the four highest measured constants, those of Nb₂O₅, SrTa₂O₆, LaLuO₃ and a bismuth borate.", "electronic_dielectric_constant": 3.46, "static_dielectric_constant": 11.9, "mean_born_charges_e": {"Ca": 2.5, "N": -2.33, "O": -2.05, "Si": 3.0, "Sr": 2.45}}, "run_times": ["r²SCAN+rVV10 relaxation, perturbation theory with a field and Allen–Feldman sums in our DFT code (102 atoms): 441 s on 16 vCPUs (AMD EPYC)."]}